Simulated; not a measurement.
{"formula": "La2MgGe6", "space_group": "C2/m", "property": "electric field gradients and quadrupole couplings", "method": {"name": "r²SCAN", "program": "dft", "known_error": "In our tests on 74 crystals, 83 quadrupole couplings of various elements lay typically 10% from the measured ones, and within 25% four times in five, though small ones can be far off."}, "notes": ["The gradients are for atoms at rest. Vzz is the tensor's principal value of largest size. A coupling is the size of eQVzz/h, for the isotope's tabulated quadrupole moment Q (Stone, IAEA, INDC(NDS)-0833, 2021). A site's number counts its element's sites in the structure's order."], "caution": "Some of these results are doubtful; see the notes after them.", "values": {"sites": {"La": {"Vzz_1e21_V_per_m2": -3.69, "asymmetry": 0.39, "Vzz_axis": "at 47° to its shortest bond (to Ge)", "isotope": "139La", "quadrupole_coupling_size_MHz": 18.4, "highest_NQR_line_MHz": 3.88}, "Mg": {"Vzz_1e21_V_per_m2": 1.73, "asymmetry": 0.48, "isotope": "25Mg", "quadrupole_coupling_size_MHz": 8.34, "highest_NQR_line_MHz": 2.4}, "Ge1": {"Vzz_1e21_V_per_m2": -5.33, "asymmetry": 0.14, "isotope": "73Ge", "quadrupole_coupling_size_MHz": 25.3, "highest_NQR_line_MHz": 4.21}, "Ge2": {"Vzz_1e21_V_per_m2": -10.0, "asymmetry": 0.98, "isotope": "73Ge", "quadrupole_coupling_size_MHz": 47.5, "highest_NQR_line_MHz": 7.26}, "Ge3": {"Vzz_1e21_V_per_m2": -11.7, "asymmetry": 0.38, "isotope": "73Ge", "quadrupole_coupling_size_MHz": 55.3, "highest_NQR_line_MHz": 9.11}, "Ge4": {"Vzz_1e21_V_per_m2": -5.28, "asymmetry": 0.09, "isotope": "73Ge", "quadrupole_coupling_size_MHz": 25.0, "highest_NQR_line_MHz": 4.17}, "Ge5": {"Vzz_1e21_V_per_m2": -5.93, "asymmetry": 0.28, "isotope": "73Ge", "quadrupole_coupling_size_MHz": 28.1, "highest_NQR_line_MHz": 4.65}}}, "structure": {"cell": {"a": 8.543, "b": 8.999, "c": 10.827, "beta": 101.49}, "sites": [["La", "8j", 0.0837, 0.2488, 0.3328], ["Mg", "4i", 0.2072, 0, 0.8288], ["Ge", "4i", 0.0798, 0, 0.1108], ["Ge", "4i", 0.1439, 0, 0.5663], ["Ge", "4i", 0.3586, 0, 0.4251], ["Ge", "4i", 0.4755, 0, 0.1108], ["Ge", "8j", 0.2224, 0.2956, 0.8895]], "relaxed_in": "r²SCAN", "starting_structure": "a guess, made by putting other elements into another crystal's structure, and relaxing or resizing it with learned potentials"}, "ground_state": {"method": "r²SCAN", "program": "dft", "energy_above_hull_meV_per_atom": 0, "magnetic_order": "none"}, "notes_on_the_results": {"notes": ["At Mg, Ge1, Ge2, Ge3, Ge4 and Ge5, a coarser mesh of k-points may change the gradient by up to a quarter, or by 0.04 × 10²¹ V/m² where it is small.", "Where the asymmetry is near 1, Vzz's sign and axis say little."]}, "run_times": {"this_property": ["r²SCAN single point with electric field gradients, 2 runs (18 atoms): 26 s (240 k-points) and 45 s (480 k-points) on 16 vCPUs (AMD EPYC)."]}}